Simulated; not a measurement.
{"formula": "Hf6ZrNb", "space_group": "Amm2", "property": "plasma frequency and Fermi velocity", "method": {"name": "r²SCAN", "program": "The DFT code and BoltzTraP2 26.3.1", "known_error": "In our tests on 28 metals, its plasma frequencies missed the measured ones by 13% in the median and were mostly too high, most of all in the magnets Fe and FeSn, at 1.7 and 2.6 times the measured."}, "notes": ["BoltzTraP2 interpolated the bands from 510 irreducible k-points. The sums over the Fermi surface are at 300 K, without spin–orbit coupling. The plasma frequency is Drude's, unscreened. All electrons are taken to have one mean free path λ, which isn't calculated. Correlations that make electrons heavier are left out."], "structure": {"cell": {"a": 4.699, "b": 7.892, "c": 9.443}, "sites": [["Hf", "2a", 0, 0, 0], ["Hf", "2a", 0, 0, 0.4436], ["Hf", "4d", 0, 0.2129, 0.7139], ["Hf", "4e", 0.5, 0.2208, 0.9396], ["Zr", "2b", 0.5, 0, 0.2117], ["Nb", "2b", 0.5, 0, 0.6557]], "relaxed_in": "r²SCAN", "starting_structure": "a calculated one from the Alexandria database"}, "values": {"plasma_frequency_eV": 2.81, "rms_fermi_velocity_1e5_m_per_s": 2.81, "resistivity_times_mean_free_path_1e-16_ohm_m2": 19.6, "lowest_plasma_frequency_eV": 2.41, "highest_plasma_frequency_eV": 3.1, "resistivity_times_mean_free_path_along_best_axis_1e-16_ohm_m2": 16.0, "resistivity_times_mean_free_path_along_worst_axis_1e-16_ohm_m2": 26.1}, "ground_state": {"method": "r²SCAN", "program": "dft", "energy_above_hull_meV_per_atom": 85, "magnetic_order": "none"}, "notes_on_the_results": {"notes": ["The plasma frequency is 3.10 eV along b, 2.87 along c and 2.41 along a, with a root mean square of 2.81. On their own k-mesh, these sums have 0.84 states per eV and atom at the Fermi level.", "The resistivity times λ is 16.0 × 10⁻¹⁶ Ω m² along b, 19.2 along c and 26.1 along a, with a harmonic mean of 19.6."]}, "run_times": {"this_property": ["r²SCAN single point with band energies (8 atoms, 250 k-points, bands at 84 k-points): 66 s on 4 vCPUs (Intel Xeon).", "r²SCAN single point with band energies, 4 runs (8 atoms, 250 k-points): from 20 s (bands at 320 k-points) to 96 s (bands at 510 k-points) on 16 vCPUs, summing to 3.1 min.", "BoltzTraP2, band interpolation and Boltzmann transport, 3 runs (8 atoms): from 4 s (9 bands, 84 irreducible k-points) to 5 s (10 bands, 510 irreducible k-points) on 4 vCPUs (AMD EPYC), summing to 14 s.", "Together these used 55 vCPU-minutes."]}}